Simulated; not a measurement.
{"formula": "SrNb2As2", "space_group": "I4/mmm", "property": "relaxed structure and formation energy", "method": {"name": "r²SCAN", "program": "dft", "known_error": "On compounds other than oxides and halides in our tests, it missed measured formation enthalpies by 0.06 eV per atom and volumes by 1.6% on average. Its competing phases and elements may have used any of our builds. Put on one zero, their energies agreed within 0.13 meV per atom in nine of ten, but about one magnetic run in fifty ended in another state."}, "notes": ["A learned potential took the relaxation's first steps, and DFT finished it. No distortion of lower symmetry was looked for, except any that an order of spins or orbitals brings, so the crystal may be unstable against one.", "The hull is built from a list of measured and predicted phases of these elements, in the same method. Most of those were relaxed by a learned potential and then loosely by DFT, which in a few left the potential's cell as it was.", "In our tests the cohesive energies of 22 transition metals missed by 0.4 eV per atom on average, and a compound carries its elements' errors in proportion.", "The states at the Fermi level are averaged over about 0.1 eV.", "Our list of phases has no other structure of this formula, so none was compared."], "values": {"formation_energy_eV_per_atom": -0.865, "energy_above_hull_meV_per_atom": 55, "cohesive_energy_eV_per_atom": 4.95, "band_gap_eV": 0.0, "states_at_fermi_level_per_eV_per_atom": 0.39, "unenhanced_sommerfeld_coefficient_mJ_per_K2_per_mol_of_atoms": 0.92, "density_g_per_cm3": 6.34, "volume_Å3_per_atom": 22.18, "magnetic_order": "none", "dimensions_of_bonding": 3, "is_polar": false, "nearest_neighbours_Å": {"Nb–As": 2.66, "Sr–As": 3.31}, "neighbours": {"Sr": "8 As at 3.31 Å [SrAs₈ cube]", "Nb": "4 As at 2.66 Å and 4 Nb at 2.85 Å [NbAs₄ tetrahedron, angles 99 to 115°]", "As": "4 Nb at 2.66 Å and 4 Sr at 3.31 Å"}, "shortest_distances_of_other_pairs_Å": {"Sr–Nb": 3.96}, "lowest_mixture_of_other_formulas": [{"formula": "Nb2As", "space_group": "Pnnm", "share_of_atoms": 0.45, "formation_energy_eV_per_atom": -0.64, "structure_is_by_analogy": true}, {"formula": "Sr4As3", "space_group": "Pbam", "share_of_atoms": 0.35, "formation_energy_eV_per_atom": -1.353, "structure_is_from": "the Materials Project"}, {"formula": "NbAs", "space_group": "I4_1md", "share_of_atoms": 0.2, "formation_energy_eV_per_atom": -0.792, "structure_is_from": "the Materials Project"}], "energy_above_that_mixture_meV_per_atom": 55}, "structure": {"cell": {"a": 4.032, "c": 13.648}, "sites": [["Sr", "2a", 0, 0, 0], ["Nb", "4d", 0, 0.5, 0.25], ["As", "4e", 0, 0, 0.3772]], "relaxed_in": "r²SCAN", "before_relaxation": {"source": "a calculated one from the Alexandria database", "space_group": "I4/mmm", "cell": {"a": 4.056, "c": 13.592}, "sites": [["Sr", "2a", 0, 0, 0], ["Nb", "4d", 0, 0.5, 0.25], ["As", "4e", 0, 0, 0.3786]]}}, "notes_on_the_results": {"notes": ["Through its 8 As, Sr shares faces with 4 Sr, edges with 4 Sr and 8 Nb, and corners with 16 Nb. Through its 4 As, Nb shares edges with 4 Sr and 4 Nb, and corners with 8 Sr and 4 Nb (Nb–As–Nb 99°).", "The formation energy is relative to fcc Sr (ferromagnetic in r²SCAN, unlike the real metal; the moments lower that metal by about 8 meV per Sr atom), bcc Nb and black As (not its usual form).", "No lower state came from starting with parallel spins."]}, "run_times": {"relaxation_and_ground_state": ["The learned potential PET-MAD, first guess at the structure, which DFT may not use (5 atoms): 15 s on 4 vCPUs (AMD EPYC).", "r²SCAN single point, 5 runs (5 atoms): from 6 s (288 k-points, light settings) to 10 s (800 k-points) on 4 vCPUs (AMD EPYC), summing to 40 s.", "r²SCAN relaxation (5 atoms, 400 k-points, 5 steps): 10 s on 4 vCPUs (AMD EPYC).", "r²SCAN single point with band energies (5 atoms, 400 k-points, bands at 184 k-points): 14 s on 4 vCPUs (AMD EPYC).", "Together these used 5.3 vCPU-minutes."]}}